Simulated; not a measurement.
{"formula": "La6SnP2Se3", "space_group": "C2/m", "property": "orbital make-up of the electronic states", "method": {"name": "r²SCAN+rVV10, with Löwdin's projections of the states", "program": "our DFT code", "known_error": "In our tests on 61 crystals, our DFT code and VASP agreed within 0.05 eV on a centre and 1 point on a share nine times in ten, but another choice of orbitals often changes a share by 10 to 60% of itself, and typically moves a centre by 0.1 eV, or by 0.3 for an early metal's d and 0.7 for a metal's p."}, "notes": ["Our DFT code projects the states on free atoms' orbitals, made orthogonal by Löwdin's method, and our own script averages over energy, so counts and shares are approximate.", "A shell's centre is the mean energy of the middle 80% of its filled states, over all its element's atoms, and its marks are the means around their 10% and 90% points. Its count includes its share of the bonds, so a formally empty shell has one too.", "Energies are from the Fermi level, and states are counted down to −12 eV, or −17 for La 5d, Sn 5s, Sn 5p, P 3p and Se 4p. A shell may have gaps between its marks, so its centre is a mean and needn't be a level. Weight in a distant band can pull a mark far out, and the centre too.", "Densities of states are of both spins, and are converged to about 5%, except beside narrow peaks and in dips. Those at the Fermi level are averaged over about 0.1 eV, so beside a steep edge they take in its tail.", "The rest of the states lies in shells that aren't named, such as most elements' outer s, or in no orbital, as between the atoms. Most metals' empty p shells aren't projected on, so their neighbours' counts and shares take in part of that weight.", "The d shell of La is wide enough to take in part of the neighbours' states, so its weight in the filled states and at the Fermi level can be too high.", "The f shell of La is empty in the free atom, so its count is mixed in from other states, and its weight in the filled states and at the Fermi level depends much on the projection.", "These states are calculated without spin–orbit coupling, which would split Se 4p and Sn 5p."], "values": {"filled_shells": {"La 5d": {"electrons_per_atom": 2.0, "centre_eV": null, "lower_mark_eV": null, "upper_mark_eV": -0.6}, "La 4f": {"electrons_per_atom": 0.2, "centre_eV": -2.17, "lower_mark_eV": -4.5, "upper_mark_eV": -0.3}, "Sn 5s": {"electrons_per_atom": 1.3, "centre_eV": -6.81, "lower_mark_eV": -7.0, "upper_mark_eV": -5.7}, "Sn 5p": {"electrons_per_atom": 2.9, "centre_eV": -1.22, "lower_mark_eV": -2.2, "upper_mark_eV": -0.7}, "P 3p": {"electrons_per_atom": 3.8, "centre_eV": -2.56, "lower_mark_eV": -3.3, "upper_mark_eV": -2.3}, "Se 4p": {"electrons_per_atom": 4.5, "centre_eV": -4.05, "lower_mark_eV": -4.6, "upper_mark_eV": -3.2}}, "states_at_the_fermi_level_per_eV_per_atom": 0.35, "mean_states_per_eV_per_atom_in_ranges_from_the_fermi_level": {"−1.5 to 0 eV": 0.42, "−0.3 to 0 eV": 0.31, "0 to 0.3 eV": 0.39, "0 to 1.5 eV": 0.72}, "shares_at_the_fermi_level_percent": {"La 5d": 71, "La 4f": 12, "Sn 5p": 7, "Se 4p": 4, "P 3p": 3, "the rest": 4}, "states_at_the_fermi_level_per_eV_per_atom_of_its_element": {"La 5d": 0.5, "La 4f": 0.081, "Sn 5s": 0.002, "Sn 5p": 0.28, "P 3p": 0.054, "Se 4p": 0.059}}, "structure": {"cell": {"a": 19.001, "b": 4.349, "c": 8.737, "beta": 103.4}, "sites": [["La", "4i", 0.1692, 0, 0.0964], ["La", "4i", 0.1706, 0, 0.5742], ["La", "4i", 0.4956, 0, 0.7418], ["Sn", "2a", 0, 0, 0], ["P", "4i", 0.3311, 0, 0.6634], ["Se", "2c", 0, 0, 0.5], ["Se", "4i", 0.3344, 0, 0.1686]], "relaxed_in": "r²SCAN+rVV10", "starting_structure": "a calculated one from the Alexandria database"}, "ground_state": {"method": "r²SCAN+rVV10", "program": "our DFT code", "energy_above_hull_meV_per_atom": 32, "magnetic_order": "none"}, "notes_on_the_results": {"notes": ["Part of La 5d lies far down, among the s bands, which pull its lower mark down to −8.0 eV, and can pull its centre too, which comes out at −2.84 eV, so neither is given as a value.", "Within 1.5 eV of the Fermi level the density of states, per eV and atom and averaged over about 0.1 eV, is highest (1.41) at the upper end of that range. Within 1.5 eV of the Fermi level it is lowest (0.20) at −0.70 eV."]}, "run_times": {"this_property": ["Our DFT code, r²SCAN+rVV10 single point with density of states (12 atoms, 405 k-points, 2,048-point k-mesh for the density of states): 2.4 min on 16 vCPUs (AMD EPYC)."]}}